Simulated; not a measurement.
{"formula": "Sr4Mn3Ge3O15", "space_group": "P6_3/m", "property": "surface energy and work function", "of": {"face": "(1 0 -1 0)", "terminations": ["O, with Sr at 0.24 Å, O at 0.47 Å and SrO2 at 0.71 Å beneath it as cut", "2 O, with 2 Mn at 0.74 Å beneath it as cut"]}, "method": {"name": "r²SCAN on a slab", "program": "dft", "known_error": "In our r²SCAN tests on four faces of Fe and Ni, work functions were 0.25 to 1.0 eV too low, and Fe's mean surface energy matched measurement; other magnets' are untested."}, "notes": ["The slab was started in the crystal's magnetic order, and no other was tried at the face.", "The surface stress is rough: in our test on one face of a metal, it went from 0.8 to 1.9 N/m with the mesh and the thickness.", "The moments are sizes, for each element's outermost atoms, however deep those lie. Each is within a sphere whose radius is about 0.4 of its atom's shortest bond, so a change in that bond at the face changes the value by that alone.", "The cut parts a slightly buckled plane of atoms, and a face that ends in the whole plane can have very different values.", "The cut breaks 10.2 Sr–O (2.48 to 2.72 Å), 2.9 Mn–O (1.97 Å) and 1.5 Ge–O (1.77 Å) bonds per nm², for the two new faces together.", "The slab's two sides differ, so its energy and stress are their means, and any pair of numbers is in the order of the terminations.", "The slab's atoms weren't shaken in DFT, so any distortion that orders the orbitals at the face may have been missed. In our tests with a U on six faces whose ions have a choice of orbitals, shaking lowered two surface energies, by 12 and 23%.", "The slab is bare and stoichiometric. A learned potential (PET-OMat) chose its cut and starting positions, from which r²SCAN relaxed it, with its middle held. A reconstruction may have been missed, and no other thickness was tried.", "The remaining notes are on the crystal's structure and ground state.", "Without a U, r²SCAN can turn an insulating oxide or halide with moments into a metal.", "r²SCAN can give a metal moments that are too large, or that the real one lacks, and can choose the wrong order."], "caution": "Some of these results are doubtful; see the notes after them.", "structure": {"cell": {"a": 11.273, "c": 6.064}, "sites": [["Sr", "2c", "1/3", "2/3", 0.25], ["Sr", "6h", 0.1147, 0.2782, 0.25], ["Mn", "6g", 0.5, 0, 0], ["Ge", "6h", 0.4081, 0.2225, 0.25], ["O", "6h", 0.0723, 0.6168, 0.25], ["O", "6h", 0.2274, 0.1376, 0.25], ["O", "6h", 0.434, 0.0799, 0.25], ["O", "12i", 0.1615, 0.4761, 0.5057]], "relaxed_in": "r²SCAN", "starting_structure": "a measured one from the Crystallography Open Database", "slab": {"atoms": 100, "thickness_A": 19.5, "surface_cell": {"a": 6.06, "b": 11.27, "gamma": 90.0}}}, "values": {"mean_surface_energy_J_per_m2": 0.9, "work_function_eV": [3.36, 5.1], "mean_tensile_surface_stress_averaged_over_directions_N_per_m": 0.8, "outer_atoms_move_out_from_slab_middle_A": [{"O": 0.0}, {"O": {"least": -0.2, "greatest": -0.05}}], "moment_within_spheres_of_topmost_atoms_μB": [{"Mn": 3.13}, {"Mn": 2.99}], "their_moment_within_spheres_in_the_crystal_μB": [{"Mn": 3.08}, {"Mn": 3.08}]}, "ground_state": {"method": "r²SCAN", "program": "dft", "energy_above_hull_meV_per_atom": 0, "magnetic_order": "ferromagnetic"}, "notes_on_the_results": {"notes": ["Relaxing forms new Ge–O bonds of 1.88 Å in place of severed ones.", "In r²SCAN+U (U = 1.7 eV on Mn) the crystal is a metal. Here it's relaxed and cut without the U, which our slabs keep only for closed shells, or for magnets with a clear gap. The slab's d or f electrons may still have settled in other orbitals than the crystal's, which isn't checked directly.", "The remaining notes are on the crystal's structure and ground state.", "The ground state's Fermi level lies about 0.5 eV above a gap of about 0.9 eV, with 4 electrons between them for every 50 atoms, and about 0.3 eV below a gap of about 0.7 eV, with 2 holes between them for every 50 atoms."]}, "run_times": {"this_property": ["The learned potential PET-OMat, first guess at the structure, which DFT may not use (50 atoms): 13 s on 4 vCPUs (AMD EPYC).", "The learned potential PET-OMat, screening and relaxations of candidate slabs, 6 runs: from 9 s (at most 96 atoms) to 11 min (at most 161 atoms, 8 faces) on 16 vCPUs (AMD EPYC), summing to 19 min.", "r²SCAN relaxation in a fixed cell, 5 runs (100 atoms, spin-polarised, cell with vacuum): from 6.0 min (16 k-points, 11 steps) to 17 min (16 k-points, 10 steps) on 16 vCPUs (AMD EPYC), summing to 55 min.", "r²SCAN single point, 8 runs (spin-polarised): from 48 s (50 atoms, 275 k-points) to 10 min (100 atoms, 25 k-points, cell with vacuum) on 16 vCPUs (AMD EPYC), summing to 41 min.", "Together these used 31 vCPU-hours.", "These runs were for 5 cuts of its faces together."]}}